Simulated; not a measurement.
{"property": "core-level binding energies and their shifts (XPS)", "surface": "bare RuAl(110)", "species": "SiH3(NMe2) ((dimethylamino)silane), adsorbed whole. Its N is bonded to 1 Ru of the surface.", "structure_from": "r²SCAN+rVV10 in our DFT code relaxed it, after a search with a learned potential. It's the lowest structure found in which the adsorbate stays whole, but the search also met a lower product of a reaction. In that functional it lies at -1.15 eV from the clean slab and the free adsorbate.", "series": ["Core levels after adsorption of the dimethylaminosilanes on bare RuAl(110), changing the number of amino groups", "Core levels after adsorption of the monoaminosilanes on bare RuAl(110), changing the amino group", "Core levels after adsorption of SiH3(NMe2) on bare silicides and aluminides, changing the compound"], "slab": "The slab was cut from the bulk crystal, with 4 atomic layers. The lowest 2 are held at the bulk's places. Here its cell has 32 Ru, 32 Al, Si, 9 H, 2 C and N in all, on 1.00 nm², which makes 1.00 of the added species per nm².", "definition": "A binding energy is the energy that takes one electron out of that atom's core shell, with the other electrons relaxed and the nuclei held, as in the main line of an X-ray photoelectron spectrum (XPS). It counts from the Fermi level. For a shift from a gas, the clean face's work function is added. A shift is this line less the other, so that a positive one is a higher binding energy. Its initial-state part is the change in the depth of the shell's Kohn–Sham level without a hole, and its final-state part is the rest, which is negative where the hole is better screened. Satellites, multiplets and vibrations are left out.", "method": "Plane-wave PAW DFT in VASP 6.6.1, in r²SCAN, RPBE and PBEsol, all on that one structure, with a cutoff of 450 eV, real-space projectors, Gaussian smearing of 0.15 eV, a Γ-centred 3×3 mesh, and the Coulomb kernel cut off across the vacuum. The PAW files are Ru, Al_GW, Si_GW, H, C and N_GW. Each energy is the difference of two self-consistent total energies, with and without the hole (ΔSCF). The hole is spherical and has no spin, and the rest of the core is frozen. The runs have no spin. The electron goes to the Fermi level. Our own classical correction, for a charge and its mirror image with the calculated dipole, takes out the repulsion of the hole's periodic images. Charges are Bader's, from critic2, and count the hole's own. They're only a rough guide to a shift, since a hole makes its atom's basin swell, and the border between two atoms of one element moves easily. So a species' gain of Bader electrons overstates what the hole draws from the slab, most of all where its atom is bonded to the surface. A bond here is a distance within about 0.4 Å of the sum of two covalent radii.", "scale": "The calculation gives only differences, so each functional is made to match one measured line of each element, which no shift depends on: Si 2p3/2 at 107.1 eV in SiH4 gas (our estimate from the 107.3 eV that Ozaki et al., 2016 give for Si 2p, which we take for the doublet's centre); N 1s at 405.52 eV in NH3 gas (as given by Jana and Herbert, 2023); C 1s at 290.84 eV in CH4 gas (as given by Wang and Chong, 2025); Ru 3d5/2 at 280 eV from the Fermi level in ruthenium (as given by the X-Ray Data Booklet); Al 2p3/2 at 72.7 eV from the Fermi level in aluminium (as given by Preobrajenski et al., 2021).", "known_errors": "Our lab check was on faces of metals, clean and with atoms or small molecules. r²SCAN missed 19 measured shifts of the substrate's own top atoms by 0.07 eV on average, or 20% of their mean size (RPBE by 0.06 eV and PBEsol by 0.06 eV), and by 0.1 at most, and had the right sign in 15 of the 15 of 0.2 eV or more. It missed 34 binding energies by 0.20 eV on average, or 0.05% (RPBE by 0.26 eV and PBEsol by 0.27 eV), and by 0.7 at most. In a change of those from one species or surface to another it missed by 0.29 eV, or 23% of the changes' mean size. That met our own marks. It had no case like this one, with such a species on this sort of substrate, so these values' errors may be larger. The scale of Ru and Al is set in a metallic crystal, and carries over to other materials less well. On such scales r²SCAN's binding energies of gases were off from measurements by -0.1 to +0.1 eV for Sn, -1.2 to -0.3 eV for Ti, -1.1 to -0.3 eV for Cr, +0.3 to +0.4 eV for Fe and +0.2 to +0.9 eV for Co (at most 0.3%), and no other element was tested. A distance between such a line and another element's has that error too, and shifts between like compounds should be surer. On the molecules by which we chose the PAW files, r²SCAN's shifts differed on average from those of all-electron PySCF, whose whole core relaxes, by 0.18 eV for Si (7%; 6 molecules; 0.11 eV in the final-state part alone), 0.04 eV for N (1%; 8 molecules; 0.02 eV in the final-state part alone), 0.05 eV for C (1%; 10 molecules; 0.03 eV in the final-state part alone), 0.34 eV for Ru (5%; 3 molecules; 0.07 eV in the final-state part alone) and 0.15 eV for Al (6%; 6 molecules; 0.09 eV in the final-state part alone). In tests on Al, Cu or Ru, a line moved by 0.02 eV on average and 0.07 at most with the holes twice as far apart, at the same coverage (6 holes, in PBEsol); by 0.01 eV on average and 0.02 at most with a finer k-mesh (6 holes, in PBEsol); by 0.04 eV on average and 0.14 at most with a cutoff of 600 eV and exact projectors (6 holes, in r²SCAN). At the top of a tall species the holes' distance moved one by 0.11 eV. No thicker slab of a metal was tested. No shift of a surface species from a free molecule was checked against measurements, and such a one also has the error of the face's vacuum level. The lines are for this coverage, and include the field of the species in the other cells. In three PBEsol tests outside metals, a quarter of the coverage moved a line by 0.14 to 0.37 eV, or 14 to 27% of the species' change to the vacuum level. A line also depends on its structure: bonds 0.02 Å shorter moved one molecule's Hf 4f by 0.22 eV.", "substrate": {"about": "Its own lines are of a hole in a supercell of 128 atoms of the bulk crystal, at the slab's calculated lattice. The scales' crystals have lattices of their own, so even a pure metal's line can differ a little from the one that sets its scale.", "binding_energy_eV": {"Ru 3d5/2": {"r²SCAN": 278.67, "RPBE": 278.71, "PBEsol": 278.68}, "Al 2p3/2": {"r²SCAN": 71.62, "RPBE": 71.71, "PBEsol": 71.67}}, "clean_face's_work_function_eV": {"r²SCAN": 4.75, "RPBE": 4.58, "PBEsol": 4.8}, "work_function_with_the_species_in_r²SCAN_eV": 3.87}, "lines": [{"line": "Si 2p3/2", "atom": "Si1", "which_is": "Si in SiH3(NMe2), bonded to 3 H and N", "atoms_like_it_with_itself": 1, "bond_lengths_ang": {"H": [1.48, 1.48, 1.49], "N": [1.79]}, "height_over_the_clean_face's_outermost_heavy_atom_ang": 3.2, "binding_energy_eV": {"r²SCAN": 101.23, "RPBE": 101.21, "PBEsol": 101.11}, "shifts": [{"from": "free SiH3(NMe2)'s Si bonded to 3 H and N", "eV": {"r²SCAN": -0.74, "RPBE": -0.87, "PBEsol": -0.77}, "initial-state_part_in_r²SCAN_eV": 1.46, "final-state_part_in_r²SCAN_eV": -2.2}], "in_r²SCAN": {"bader_charge_without_and_with_the_hole_e": [2.7, 1.83], "species'_gain_of_bader_electrons_with_the_hole": 0.47, "correction_for_the_hole's_images_already_included_eV": -0.06}}, {"line": "N 1s", "atom": "N2", "which_is": "N in SiH3(NMe2), bonded to 2 C and Si, and to Ru of the surface", "atoms_like_it_with_itself": 1, "bond_lengths_ang": {"C": [1.49, 1.49], "Si": [1.79], "surface Ru": [2.31]}, "height_over_the_clean_face's_outermost_heavy_atom_ang": 2.5, "binding_energy_eV": {"r²SCAN": 399.52, "RPBE": 399.56, "PBEsol": 399.66}, "shifts": [{"from": "free SiH3(NMe2)'s N bonded to 2 C and Si", "eV": {"r²SCAN": -0.07, "RPBE": -0.17, "PBEsol": -0.05}, "initial-state_part_in_r²SCAN_eV": 2.42, "final-state_part_in_r²SCAN_eV": -2.49}], "in_r²SCAN": {"bader_charge_without_and_with_the_hole_e": [-1.43, -1.3], "species'_gain_of_bader_electrons_with_the_hole": 0.4, "correction_for_the_hole's_images_already_included_eV": -0.07}}, {"line": "C 1s", "atom": "C3", "which_is": "C in SiH3(NMe2), bonded to 3 H and N", "atoms_like_it_with_itself": 2, "bond_lengths_ang": {"H": [1.09, 1.09, 1.1], "N": [1.49]}, "height_over_the_clean_face's_outermost_heavy_atom_ang": 3.1, "binding_energy_eV": {"r²SCAN": 285.8, "RPBE": 285.78, "PBEsol": 285.71}, "shifts": [{"from": "free SiH3(NMe2)'s C bonded to 3 H and N", "eV": {"r²SCAN": -1.0, "RPBE": -1.12, "PBEsol": -1.03}, "initial-state_part_in_r²SCAN_eV": 1.23, "final-state_part_in_r²SCAN_eV": -2.23}], "in_r²SCAN": {"bader_charge_without_and_with_the_hole_e": [0.27, -0.81], "species'_gain_of_bader_electrons_with_the_hole": 0.38, "correction_for_the_hole's_images_already_included_eV": -0.07}}, {"line": "Ru 3d5/2", "atom": "Ru4", "which_is": "surface Ru bonded to 6 Al and 4 Ru, and to N of the species", "atoms_like_it_with_itself": 1, "bond_lengths_ang": {"Al": [2.58, 2.58, 2.59, 2.59, 2.7, 2.71], "Ru": [3.0, 3.02, 3.12, 3.13], "species N": [2.31]}, "height_over_the_clean_face's_outermost_heavy_atom_ang": 0.2, "binding_energy_eV": {"r²SCAN": 278.89, "RPBE": 278.9, "PBEsol": 278.9}, "shifts": [{"from": "the substrate's own line", "eV": {"r²SCAN": 0.22, "RPBE": 0.2, "PBEsol": 0.22}, "initial-state_part_in_r²SCAN_eV": 0.34, "final-state_part_in_r²SCAN_eV": -0.12}], "in_r²SCAN": {"bader_charge_without_and_with_the_hole_e": [-1.48, -1.34], "correction_for_the_hole's_images_already_included_eV": 0.0}}], "agreement_of_the_functionals": {"shifts_whose_sign_they_agree_on": 3, "shifts_whose_sign_they_disagree_on": 0, "other_shifts_within_0.1_eV_of_zero_in_one_or_more": 1, "their_mean_span": "0.10 eV, or 20% of the shifts' mean size"}, "clean_face's_top_atoms'_binding_energies_in_r²SCAN_eV": ["Ru bonded to 6 Al and 4 Ru, 0.0 Å deep: 278.53", "Ru bonded to 8 Al and 6 Ru, 2.1 Å deep: 278.81"], "structure": {"about": "In Å, with z along the outward normal. The atoms with lines are numbered, and the rest of the species and the slab's nearest atoms follow.", "cell_ang": [[11.907, 0.0, 0.0], [-5.954, 8.42, 0.0], [0.0, 0.0, 21.0]], "atoms": ["Si1 0.00 0.00 0.00", "N2 0.32 1.63 -0.67", "C3 -0.69 2.55 -0.08", "Ru4 0.21 1.55 -2.98", "H 1.04 -0.95 -0.44", "H -1.37 -0.43 -0.37", "H 0.08 0.16 1.48", "C 1.66 2.05 -0.17", "H -0.50 3.57 -0.43", "H -0.62 2.53 1.02", "H -1.69 2.25 -0.39", "H 1.84 3.09 -0.45", "H 1.71 1.97 0.93", "H 2.44 1.43 -0.62", "Al 1.69 -0.55 -3.22", "Al -1.30 -0.53 -3.22", "Al -1.29 3.66 -3.22", "Al 1.68 3.66 -3.23", "Al 1.66 1.56 -5.25", "Ru 3.19 1.55 -3.21", "Al -1.26 1.55 -5.25", "Ru -2.80 1.57 -3.21", "Ru 0.20 -0.55 -5.28", "Ru 0.20 3.66 -5.29", "Ru 0.19 -2.65 -3.20"]}, "run_times": ["the ground state of a slab in VASP, in PBEsol and then RPBE and then r²SCAN (77 atoms): 1,560 s on 16 vCPUs (AMD EPYC).", "a core hole of a slab in VASP, in PBEsol and then RPBE and then r²SCAN, 4 runs (77 atoms): 823 to 1,367 s each on 16 vCPUs (AMD EPYC, Intel Xeon)."]}